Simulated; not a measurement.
{"formula": "In2GaF5", "space_group": "I4mm", "property": "spin–orbit splittings at the band edges", "method": {"name": "r²SCAN with spin–orbit coupling", "program": "dft", "known_error": "In our tests on 11 semiconductors with no atom heavier than tellurium, r²SCAN's split-off energies were typically 5% under the measured ones (in Carrier and Wei, arXiv:cond-mat/0403409), while its gaps are usually too narrow, and its spin splittings have had only one test against measurement (Sakano et al., arXiv:1205.3005)."}, "notes": ["The bands, and so the gap, were made self-consistent with spin–orbit coupling, with no atom moved.", "Coordinates of k are in the reciprocal axes of the conventional cell.", "The remaining notes are on the crystal's structure and ground state.", "The gap of a halide in r²SCAN+rVV10 is typically 25 to 35% too narrow, by our tests."], "caution": "The crystal's structure or ground state is in some doubt; see the notes after the results.", "values": {"r²SCAN_gap_without_the_coupling_eV": 2.8, "r²SCAN_gap_with_the_coupling_eV": 2.79, "valence_top_at": "near k = (0.01, 0, 1)", "conduction_bottom_at": "zone-boundary point k = (0.5, 0.5, 0)", "valence_spin_splitting_meV": 1, "valence_spin_splitting_coefficient_α_eV_Å": "under 0.05", "conduction_spin_splitting_meV": 0, "conduction_spin_splitting_coefficient_α_eV_Å": 0.06}, "structure": {"cell": {"a": 5.852, "c": 8.836}, "sites": [["In", "4b", 0, 0.5, 0], ["Ga", "2a", 0, 0, 0.2232], ["F", "2a", 0, 0, 0.4259], ["F", "8c", 0.2166, 0.2166, 0.1638]], "relaxed_in": "r²SCAN+rVV10", "starting_structure": "a calculated one from the Alexandria database"}, "ground_state": {"method": "r²SCAN+rVV10", "program": "dft", "energy_above_hull_meV_per_atom": 122, "magnetic_order": "none"}, "notes_on_the_results": {"notes": ["Without the coupling, neither edge is a threefold level that lies clear of the other bands, so no split-off energy is given.", "Spins at the valence edge: the band's two branches lie within 1 meV of each other. Near the zone-boundary point k = (0, 0, 1) they have no splitting that is linear in k, or one with a coefficient under 0.05 eV Å. The fit gives about 0.029, which is too small to be resolved here.", "Spins at the conduction edge: the band's two branches lie within 1 meV of each other. Near the zone-boundary point k = (0.5, 0.5, 0) they part by 2αk, with a linear coefficient α of 0.06 eV Å along [1 1 0], under 0.05 along [1 −1 0], and next to nothing at right angles to both. The spins circle round the point at right angles to k, in Rashba's pattern. Their component along any one axis makes up at most 76% of their squared length, with each direction of k weighted by its splitting squared. The points that are equivalent to it, or nearly, have other axes, and over them all the share is 50%. Rashba's pattern makes up 93% of the spins' squared length, with the same weights.", "The remaining notes are on the crystal's structure and ground state.", "Another structure of this formula, one from Alexandria in space group C2/c, lies 86 meV per atom below the crystal."]}, "run_times": {"this_property": ["r²SCAN single point, 2 runs (8 atoms): 6 s (75 k-points) and 9 s (245 k-points) on 4 vCPUs (AMD EPYC).", "r²SCAN single point with band energies, 3 runs (8 atoms, 75 k-points): from 7 s (bands at 6 k-points) to 12 s (bands at 61 k-points) on 4 vCPUs (AMD EPYC), summing to 28 s.", "r²SCAN+SOC single point with band energies (8 atoms, 75 k-points, with a search for the band edges over many further k-points): 16 s on 16 vCPUs (AMD EPYC).", "Together these used 7.1 vCPU-minutes."]}}